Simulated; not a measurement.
{"formula": "RbLiU2Se5", "space_group": "I4/mcm", "property": "band gap", "method": {"name": "HSE06, without phonons or spin–orbit coupling", "program": "dft", "known_error": "We have no test on such magnets, and in our tests on four magnetic dioxides of actinides HSE06 missed the measured gap by 0.3 eV on average."}, "notes": ["The least direct gap is taken within one spin.", "HSE06 with spin–orbit coupling isn't set up here for magnets.", "Spin–orbit coupling, which is left out, splits a partly filled f shell, and may change this gap markedly.", "Coordinates of k are in the reciprocal axes of the conventional cell.", "The remaining notes are on the crystal's structure and ground state.", "A partly filled 5f shell has several states in r²SCAN, and a calculation can end in one that is up to 0.1 eV per atom above the lowest, with another gap and another ranking of the magnetic orders.", "The ground state's moments on uranium are the spins alone, without the orbital moments that spin–orbit coupling brings. The real moments on uranium, and their order, may be quite different, or they may vanish.", "r²SCAN puts the filled 5f levels of uranium too high and the empty ones too low, so the real gap may be much wider than r²SCAN's.", "r²SCAN+rVV10 can choose the wrong magnetic order, or give one to a crystal that really has none."], "caution": "Some of these results are doubtful; see the notes after them.", "values": {"band_gap_eV": 1.08, "gap_type": "between opposite spins", "valence_top_at": "zone-boundary point k = (0, 0, 1)", "conduction_bottom_at": "zone-boundary point k = (0, 0, 1)", "least_direct_gap_eV": 1.14, "least_direct_gap_at": "zone-boundary point k = (0, 0, 1)", "band_gap_with_spin_orbit_eV": null}, "structure": {"cell": {"a": 7.958, "c": 14.658}, "sites": [["Rb", "4a", 0, 0, 0.25], ["Li", "4b", 0, 0.5, 0.25], ["U", "8h", 0.1611, 0.6611, 0], ["Se", "4c", 0, 0, 0], ["Se", "16l", 0.1453, 0.6453, 0.3769]], "relaxed_in": "r²SCAN+rVV10", "starting_structure": "a calculated one from the Alexandria database"}, "ground_state": {"method": "r²SCAN+rVV10", "program": "dft", "energy_above_hull_meV_per_atom": 1, "band_gap_eV": 0.39, "magnetic_order": "ferromagnetic", "kind_of_order_is_decided_in_this_method": false}, "notes_on_the_results": {"notes": ["The valence top is in the minority spin, and the conduction bottom in the other.", "HSE06's state is the lower of two that were found with the d or f orbitals filled differently, by 12 meV per atom.", "The remaining notes are on the crystal's structure and ground state.", "The magnetic order is undecided, since the states that were compared may fill their orbitals differently."]}, "run_times": {"this_property": ["HSE06 single point with band energies, 2 runs (18 atoms, 16 k-points, bands at 3 k-points, spin-polarised): 6.0 to 6.9 min each on 16 vCPUs (Intel Xeon).", "PBEsol+U single point, 2 runs (18 atoms, 9 k-points, spin-polarised): 37 to 47 s each on 4 vCPUs (Intel Xeon).", "PBEsol+U search for the lowest filling of the orbitals (18 atoms, 9 k-points, spin-polarised, light settings): 13 min on 4 vCPUs (Intel Xeon).", "Together these used 4.4 vCPU-hours."]}}